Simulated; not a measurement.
{"formula": "LaPt2In", "space_group": "P6_3/mmc", "property": "surface energy and work function", "of": {"face": "(0 0 0 1)", "terminations": ["half a plane of Pt, with In at 0.76 Å beneath it as cut", "half a plane of Pt, with La at 1.61 Å beneath it as cut"]}, "method": {"name": "r²SCAN on a slab", "program": "dft", "known_error": "In our r²SCAN tests, work functions were 0.2 eV too low on average and up to 0.7 (37 faces of 16 crystals), and five elements' mean surface energies within 21% of measurement; compounds' are untested."}, "notes": ["The surface stress is rough: in our test on one face of a metal, it went from 0.8 to 1.9 N/m with the mesh and the thickness.", "The cut leaves half of one plane on each side, and a face that ends in a whole plane can have very different values.", "The slab's two sides differ, so its energy and stress are their means, and any pair of numbers is in the order of the terminations.", "The slab is bare and stoichiometric. A learned potential (PET-OMat) chose its cut and starting positions, from which r²SCAN relaxed it, with its middle held. A reconstruction may have been missed, and no other thickness was tried.", "The values leave out spin–orbit coupling."], "caution": "The crystal's structure or ground state is in some doubt; see the notes after the results.", "values": {"mean_surface_energy_J_per_m2": 1.08, "work_function_eV": [4.26, 3.52], "mean_tensile_surface_stress_averaged_over_directions_N_per_m": 1.2, "outer_atoms_move_out_from_slab_middle_A": [{"Pt": -0.44}, {"Pt": -0.4}]}, "structure": {"cell": {"a": 4.629, "c": 9.502}, "sites": [["La", "2c", "1/3", "2/3", 0.25], ["Pt", "4f", "1/3", "2/3", 0.5803], ["In", "2a", 0, 0, 0]], "relaxed_in": "r²SCAN", "starting_structure": "a calculated one from the Alexandria database", "slab": {"atoms": 32, "thickness_A": 19.0, "surface_cell": {"a": 4.63, "b": 8.02, "gamma": 90.0}}}, "ground_state": {"method": "r²SCAN", "program": "dft", "energy_above_hull_meV_per_atom": 5, "magnetic_order": "none"}, "notes_on_the_results": {"notes": ["The cut breaks 16.2 La–In (3.58 Å), 16.2 La–Pt (3.12 to 3.14 Å), 10.8 Pt–Pt (3.08 to 3.22 Å) and 8.1 Pt–In (2.78 Å) bonds per nm², for the two new faces together.", "Another cut of this face gives 1.16 J/m², as the mean of its two sides.", "Another cut of this face gives 1.19 J/m².", "The remaining notes are on the crystal's structure and ground state.", "Another structure of this formula, one built by analogy with a form of LiLaPt₂, in space group Pnma, lies 5 meV per atom below the crystal."]}, "run_times": {"this_property": ["The learned potential PET-OMat, first guess at the structure, which DFT may not use (8 atoms): 7 s on 4 vCPUs (AMD EPYC).", "The learned potential PET-OMat, screening and relaxations of candidate slabs, 3 runs (at most 112 atoms): from 40 s (1 face) to 4.3 min (13 faces) on 16 vCPUs, summing to 6.3 min.", "r²SCAN relaxation in a fixed cell, 7 runs (cell with vacuum): from 13 s (16 atoms, 64 k-points, 5 steps) to 9.3 min (80 atoms, 16 k-points, 6 steps) on 16 vCPUs, summing to 19 min.", "r²SCAN single point, 11 runs: from 18 s (16 atoms, 588 k-points) to 3.2 min (40 atoms, 48 k-points, cell with vacuum) on 16 vCPUs, summing to 17 min.", "r²SCAN single point, 2 runs (8 atoms): 22 s (1,008 k-points) and 89 s (1,224 k-points) on 4 vCPUs (Intel Xeon).", "Together these used 11 vCPU-hours.", "These runs were for 7 cuts of its faces together."]}}